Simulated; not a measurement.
{"formula": "Cr3B4", "space_group": "Immm", "property": "formation and cohesive energy", "units": {"formation energy": "eV per atom", "cohesive energy": "eV per atom"}, "notes": ["The measured volume is a single paper's, mostly at room temperature, and other papers' can differ from it by 1 or 2%.", "These energies are for 0 K, without zero-point motion, and without spin–orbit coupling unless their method names it.", "The starting structure is a measured one from the Crystallography Open Database, with 7 atoms in the primitive cell.", "Each ground state has the lowest of a few collinear magnetic orders, which needn't be the real crystal's.", "A method without structure_from relaxed the crystal itself. Its time sums all of its runs on this crystal, with any search of magnetic orders. A method with structure_from starts from that ground state, whose runs its time leaves out, and so does one with relaxed_again_from, which then relaxes the crystal by its own method. Runs on elements and free atoms, which many crystals share, are mostly left out too. Machines differ, so like runs' times can differ severalfold. K-points are counted before symmetry."], "calculated": {"learned potentials": [{"method": "MACE-MPA-0 (a learned potential that was trained on PBE), at its own relaxed structure and not DFT's", "program": "UPET 0.3.1; MACE 0.3.16; ASE 3.30", "values": {"formation energy": -0.474}, "vCPU_hours": 0.37, "longest_run": "The learned potentials MACE-MPA-0, PET-MAD, PET-OMat and PET-OMATPES, relaxation in each (12 atoms): 28 s on 4 vCPUs (AMD EPYC)", "time_is_shared_with": ["PET-OMATPES", "PET-OMat"]}, {"method": "PET-OMat (a learned potential that was trained on PBE), at its own relaxed structure and not DFT's", "program": "UPET 0.3.1; MACE 0.3.16; ASE 3.30", "values": {"formation energy": -0.464}, "vCPU_hours": 0.37, "longest_run": "The learned potentials MACE-MPA-0, PET-MAD, PET-OMat and PET-OMATPES, relaxation in each (12 atoms): 28 s on 4 vCPUs (AMD EPYC)", "time_is_shared_with": ["PET-OMATPES", "MACE-MPA-0"]}, {"method": "PET-OMATPES (a learned potential that was trained on r²SCAN), at its own relaxed structure and not DFT's", "program": "UPET 0.3.1; MACE 0.3.16; ASE 3.30", "notes": ["In our tests against r²SCAN, PET-OMATPES's formation energies were typically 0.2 eV too low for each Cr (with a scatter of 0.15)."], "values": {"formation energy": -0.483}, "vCPU_hours": 0.37, "longest_run": "The learned potentials MACE-MPA-0, PET-MAD, PET-OMat and PET-OMATPES, relaxation in each (12 atoms): 28 s on 4 vCPUs (AMD EPYC)", "time_is_shared_with": ["PET-OMat", "MACE-MPA-0"]}], "the local density approximation": [{"method": "LDA", "program": "our DFT code", "notes": ["Its PAW files were made for PBE, and in tests two programs' LDA formation energies typically differed by 0.01 eV per atom, and by 0.02 in oxides."], "values": {"formation energy": -0.518}, "volume_above_measured_percent": -7.4, "magnetic_order": "none", "vCPU_hours": 0.18, "longest_run": "Our DFT code, LDA single point (14 atoms, 288 k-points, spin-polarised, light settings): 11 s on 4 vCPUs (AMD EPYC)"}], "GGAs": [{"method": "AM05", "program": "VASP 6.6.1", "values": {"formation energy": -0.536}, "volume_above_measured_percent": -5.5, "magnetic_order": "none"}, {"method": "BLYP", "program": "our DFT code", "values": {"formation energy": -0.332}, "volume_above_measured_percent": 0.4, "magnetic_order": "none", "vCPU_hours": 0.48, "longest_run": "Our DFT code, BLYP relaxation (14 atoms, 288 k-points, spin-polarised, 11 steps): 18 s on 16 vCPUs (AMD EPYC)"}, {"method": "PBE", "program": "VASP 6.6.1", "values": {"formation energy": -0.461}, "volume_above_measured_percent": -2.7, "magnetic_order": "none"}, {"method": "PBE", "program": "our DFT code", "values": {"formation energy": -0.464}, "volume_above_measured_percent": -2.7, "magnetic_order": "none", "vCPU_hours": 0.36, "longest_run": "Our DFT code, PBE relaxation (14 atoms, 288 k-points, spin-polarised, 8 steps): 19 s on 16 vCPUs (AMD EPYC)"}, {"method": "PBEsol", "program": "our DFT code", "values": {"formation energy": -0.514}, "volume_above_measured_percent": -5.1, "magnetic_order": "none", "vCPU_hours": 0.19, "longest_run": "Our DFT code, PBEsol single point (14 atoms, 288 k-points, spin-polarised, light settings): 10 s on 4 vCPUs (AMD EPYC)"}, {"method": "PBEsol", "program": "VASP 6.6.1", "values": {"formation energy": -0.513}, "volume_above_measured_percent": -5.0, "magnetic_order": "none"}, {"method": "revPBE", "program": "our DFT code", "values": {"formation energy": -0.447}, "volume_above_measured_percent": -1.4, "magnetic_order": "none", "vCPU_hours": 0.47, "longest_run": "Our DFT code, revPBE relaxation (14 atoms, 288 k-points, spin-polarised, 10 steps): 17 s on 16 vCPUs (AMD EPYC)"}, {"method": "RPBE", "program": "our DFT code", "values": {"formation energy": -0.44}, "volume_above_measured_percent": -1.0, "magnetic_order": "none", "vCPU_hours": 0.56, "longest_run": "Our DFT code, RPBE relaxation (14 atoms, 288 k-points, spin-polarised, 9 steps): 37 s on 16 vCPUs (AMD EPYC)"}], "GGAs with dispersion forces": [{"method": "BEEF-vdW", "program": "VASP 6.6.1", "values": {"formation energy": -0.447}, "volume_above_measured_percent": -2.5, "magnetic_order": "none"}, {"method": "optB86b-vdW", "program": "VASP 6.6.1", "values": {"formation energy": -0.462}, "volume_above_measured_percent": -3.4, "magnetic_order": "none"}, {"method": "optB88-vdW", "program": "VASP 6.6.1", "values": {"formation energy": -0.412}, "volume_above_measured_percent": -2.4, "magnetic_order": "none"}, {"method": "PBE+D3", "program": "our DFT code", "values": {"formation energy": -0.512}, "volume_above_measured_percent": -5.2, "magnetic_order": "none", "vCPU_hours": 0.34, "longest_run": "Our DFT code, PBE+D3 relaxation (14 atoms, 288 k-points, spin-polarised, 9 steps): 13 s on 16 vCPUs (AMD EPYC)"}, {"method": "rev-vdW-DF2", "program": "VASP 6.6.1", "values": {"formation energy": -0.46}, "volume_above_measured_percent": -3.5, "magnetic_order": "none"}, {"method": "revPBE+D3", "program": "our DFT code", "values": {"formation energy": -0.548}, "volume_above_measured_percent": -6.4, "magnetic_order": "none", "vCPU_hours": 0.33, "longest_run": "Our DFT code, revPBE+D3 relaxation (14 atoms, 288 k-points, spin-polarised, 8 steps): 15 s on 16 vCPUs (AMD EPYC)"}, {"method": "rVV10", "program": "VASP 6.6.1", "values": {"formation energy": -0.398}, "volume_above_measured_percent": -2.0, "magnetic_order": "none"}, {"method": "vdW-DF-cx", "program": "VASP 6.6.1", "values": {"formation energy": -0.487}, "volume_above_measured_percent": -4.0, "magnetic_order": "none"}, {"method": "vdW-DF2", "program": "VASP 6.6.1", "values": {"formation energy": -0.28}, "volume_above_measured_percent": 1.2, "magnetic_order": "none"}, {"method": "vdW-DF3-opt2", "program": "VASP 6.6.1", "values": {"formation energy": -0.464}, "volume_above_measured_percent": -3.8, "magnetic_order": "none"}, {"method": "BEEF-vdW, with its ensemble's spread", "program": "VASP 6.6.1", "relaxed_again_from": "r²SCAN", "uncertainty_of_the_calculation": {"formation energy": 0.12}, "values": {"formation energy": -0.447}}], "meta-GGAs": [{"method": "LAK", "program": "VASP 6.6.1", "values": {"formation energy": -0.298}, "volume_above_measured_percent": 3.8, "magnetic_order": "antiferromagnetic"}, {"method": "MS2", "program": "VASP 6.6.1", "notes": ["In our tests on magnetic metals, MS2's runs in VASP on one structure settled in states up to 0.17 eV per atom apart."], "values": {"formation energy": -0.328}, "volume_above_measured_percent": -2.0, "magnetic_order": "ferromagnetic"}, {"method": "revTPSS", "program": "VASP 6.6.1", "notes": ["In our tests this functional took one or more elements, which it isn't run on, to energies that seem too low by over 0.1 eV per atom. A compound could do the same."], "values": {"formation energy": -0.508}, "volume_above_measured_percent": -4.8, "magnetic_order": "none"}, {"method": "r²SCAN", "program": "our DFT code", "values": {"formation energy": -0.382, "cohesive energy": 5.41}, "volume_above_measured_percent": 0.0, "magnetic_order": "antiferromagnetic", "vCPU_hours": 1.7, "H100_GPU_hours": 0.0038, "longest_run": "Our DFT code, r²SCAN relaxation (7 atoms, 576 k-points, spin-polarised, 11 steps): 7.1 min on 4 vCPUs (Intel Xeon 6975P-C)"}, {"method": "r²SCAN", "program": "VASP 6.6.1", "values": {"formation energy": -0.386, "cohesive energy": 5.39}, "volume_above_measured_percent": 0.2, "magnetic_order": "antiferromagnetic"}, {"method": "r²SCAN", "program": "ABINIT 10.8.3", "values": {"formation energy": -0.386}, "volume_above_measured_percent": -0.1, "magnetic_order": "antiferromagnetic"}, {"method": "r²SCAN+D3", "program": "our DFT code", "values": {"formation energy": -0.409}, "volume_above_measured_percent": -3.2, "magnetic_order": "antiferromagnetic", "vCPU_hours": 2.0, "longest_run": "Our DFT code, r²SCAN+D3 relaxation (7 atoms, 576 k-points, spin-polarised, 13 steps): 2.3 min on 16 vCPUs (AMD EPYC)"}, {"method": "r²SCAN+D4", "program": "our DFT code", "values": {"formation energy": -0.423}, "volume_above_measured_percent": -2.9, "magnetic_order": "antiferromagnetic", "vCPU_hours": 2.0, "longest_run": "Our DFT code, r²SCAN+D4 relaxation (7 atoms, 576 k-points, spin-polarised, 15 steps): 2.3 min on 16 vCPUs (AMD EPYC)"}, {"method": "r²SCAN+rVV10", "program": "our DFT code", "values": {"formation energy": -0.395, "cohesive energy": 5.6}, "volume_above_measured_percent": -2.3, "magnetic_order": "antiferromagnetic", "vCPU_hours": 1.9, "longest_run": "Our DFT code, r²SCAN+rVV10 relaxation (7 atoms, 576 k-points, spin-polarised, 10 steps): 2.4 min on 16 vCPUs (AMD EPYC)"}, {"method": "SCAN", "program": "VASP 6.6.1", "values": {"formation energy": -0.347}, "volume_above_measured_percent": -0.3, "magnetic_order": "antiferromagnetic"}], "hybrid functionals": [{"method": "B3LYP", "program": "our DFT code", "values": {"formation energy": -0.167}, "volume_above_measured_percent": 5.6, "magnetic_order": "antiferromagnetic", "vCPU_hours": 27, "H100_GPU_hours": 0.0038, "longest_run": "Our DFT code, B3LYP single point (7 atoms, 200 k-points, spin-polarised): 15 min on 16 vCPUs (AMD EPYC)"}, {"method": "HSE06", "program": "our DFT code", "values": {"formation energy": -0.214}, "volume_above_measured_percent": 3.8, "magnetic_order": "antiferromagnetic", "vCPU_hours": 14, "H100_GPU_hours": 0.0038, "longest_run": "Our DFT code, HSE06 single point (7 atoms, 200 k-points, spin-polarised): 12 min on 16 vCPUs (AMD EPYC)"}, {"method": "HSE06+D3", "program": "our DFT code", "values": {"formation energy": -0.283}, "volume_above_measured_percent": -0.3, "magnetic_order": "antiferromagnetic", "vCPU_hours": 16, "longest_run": "Our DFT code, HSE06+D3 single point (14 atoms, 100 k-points, spin-polarised): 18 min on 16 vCPUs (AMD EPYC)"}, {"method": "HSEsol", "program": "our DFT code", "values": {"formation energy": -0.269}, "volume_above_measured_percent": 0.6, "magnetic_order": "antiferromagnetic", "vCPU_hours": 15, "H100_GPU_hours": 0.0038, "longest_run": "Our DFT code, HSEsol relaxation (14 atoms, 100 k-points, spin-polarised, 6 steps): 22 min on 16 vCPUs (Intel Xeon)"}, {"method": "PBE0", "program": "our DFT code", "values": {"formation energy": -0.21}, "volume_above_measured_percent": 3.7, "magnetic_order": "antiferromagnetic", "vCPU_hours": 27, "H100_GPU_hours": 0.0038, "longest_run": "Our DFT code, PBE0 relaxation (14 atoms, 100 k-points, spin-polarised, 6 steps): 19 min on 16 vCPUs (AMD EPYC)"}, {"method": "r²SCAN0", "program": "our DFT code", "values": {"formation energy": -0.155}, "volume_above_measured_percent": 6.0, "magnetic_order": "antiferromagnetic", "vCPU_hours": 21, "H100_GPU_hours": 0.0038, "longest_run": "Our DFT code, r²SCAN0 relaxation (14 atoms, 100 k-points, spin-polarised, 7 steps): 34 min on 16 vCPUs (Intel Xeon)"}, {"method": "r²SCANh", "program": "our DFT code", "values": {"formation energy": -0.28}, "volume_above_measured_percent": 2.1, "magnetic_order": "antiferromagnetic", "vCPU_hours": 8.8, "H100_GPU_hours": 0.0038, "longest_run": "Our DFT code, r²SCAN relaxation (7 atoms, 576 k-points, spin-polarised, 11 steps): 7.1 min on 4 vCPUs (Intel Xeon 6975P-C)"}], "the RPA": [{"method": "RPA", "program": "VASP 6.6.1", "structure_from": "r²SCAN", "magnetic_order_of_its_ground_state": "antiferromagnetic", "uncertainty_of_the_calculation": {"formation energy": 0.04, "cohesive energy": 0.07}, "notes": ["In our two tests on magnetic alloys the RPA was no surer than r²SCAN.", "The RPA's orbitals, r²SCAN's and not PBEsol's, were chosen here partly because they matched measured energies and volumes slightly better, in tests that may have included this crystal."], "values": {"formation energy": -0.41, "cohesive energy": 5.16}}]}, "without_a_value": [{"methods": ["PBE+U in our DFT code"], "why": "Our set-up doesn't run it: PBE+U's Hubbard U and elements' energies were fitted to oxides, and don't hold in an alloy."}, {"methods": ["r²SCAN-L in VASP"], "why": "It gave no result. The electrons settled in another state when the bands were calculated."}, {"methods": ["OFR2 in VASP"], "why": "Our set-up doesn't run it."}, {"methods": ["AFQMC on cohesion, on r²SCAN in our DFT code"], "why": "Our set-up doesn't run it: As it's set up here, AFQMC walks closed shells at one k-point, so it takes only an insulator without moments, and this crystal isn't one."}, {"methods": ["diffusion Monte Carlo on cohesion, on r²SCAN in our DFT code"], "why": "Our set-up doesn't run it: As it's set up here, diffusion Monte Carlo takes only an insulator without moments, and this crystal isn't one."}]}